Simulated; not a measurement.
{"formula": "Mg2V2O7", "space_group": "C2/c", "property": "large polarons", "method": {"name": "r²SCAN, by Fröhlich's model and Feynman's solution of it, from the band masses, the Born charges and the vibrations at Γ", "program": "dft", "known_error": "In our tests on six simple semiconductors and halides, the electrons' coupling lay within 20% of the value that follows from measurements in five (listed by Devreese, arXiv:cond-mat/0004497) and was half of it in CuCl (whose measured phonon we took from memory), and holes, edges of d or f bands and compounds of Pb, Bi or Po weren't tested."}, "notes": ["Masses are in electron masses, at the polar phonons' energy from each band edge, and α is the Fröhlich coupling. The model leaves out short-range forces, which can trap a carrier whatever its α.", "Here k is in the reciprocal vectors of the cell that is given.", "The remaining notes are on the crystal's structure and ground state.", "In our tests on thirteen oxides of pentavalent V, the gap in r²SCAN was from 13% narrower than the measured one to 30% wider, and more often wider."], "caution": "Some of these results are doubtful; see the notes after them.", "structure": {"cell": {"a": 7.51, "b": 8.291, "c": 10.124, "beta": 111.64}, "sites": [["Mg", "8f", 0.1764, 0.0742, 0.4792], ["V", "8f", 0.2413, 0.2609, 0.7926], ["O", "4e", 0, 0.6781, 0.25], ["O", "8f", 0.1112, 0.094, 0.1042], ["O", "8f", 0.2203, 0.2638, 0.3628], ["O", "8f", 0.2221, 0.4105, 0.1177]], "relaxed_in": "r²SCAN", "starting_structure": "a guess, made by putting other elements into another crystal's structure, and relaxing or resizing it with learned potentials"}, "values": {"electron_frohlich_coupling": 4.57, "electron_polaron_binding_meV": 412, "electron_polaron_mass_m_e": 17, "hole_frohlich_coupling": 5.46, "hole_polaron_binding_meV": null, "hole_polaron_mass_m_e": null, "mean_longitudinal_polar_phonon_meV": 85}, "ground_state": {"method": "r²SCAN", "program": "dft", "energy_above_hull_meV_per_atom": 9, "magnetic_order": "none"}, "notes_on_the_results": {"notes": ["ε∞ is 3.36 and ε₀ is 7.08, and 1/ε∞ − 1/ε₀, as a mean over directions, is 0.156. The longitudinal polar modes that screen most lie between 47 and 126 meV.", "Electrons, at the zone-boundary point k = (0.5, 0.5, 0): the conductivity mass is 4.1, and α uses ⟨√m⟩² = 5.0. Summed over the polar modes, α is 4.57, and with a mean phonon of 84 meV the length √(ħ/2mω) is 3.0 Å. The polaron is bound by 412 meV, and its mass is 17. With the band's anisotropy, the coupling is taken to add to the polaron's mass as α = 5.13 would in a round band. By direction and band, the masses run from about 2.5 to 17 or more, so one mass stands for them only roughly. So heavy a carrier, with so short a length, may really be a small polaron, which this model doesn't describe.", "Holes, at Γ: the conductivity mass is 6.4, and α uses ⟨√m⟩² = 7.2. Summed over the polar modes, α is 5.46, and with a mean phonon of 85 meV the length √(ħ/2mω) is 2.5 Å. The polaron is bound by 506 meV, and its mass is 43. With the band's anisotropy, the coupling is taken to add to the polaron's mass as α = 5.96 would in a round band. By direction and band, the masses run from about 3.8 to 15 or more, so one mass stands for them only roughly. The polaron's binding and mass count as no value, and α is rough, since the length is too short for a model that treats the crystal as a continuum. Another valley at the zone-boundary point k = (0, 1, 0), 0.11 eV further from the gap, is left out.", "The remaining notes are on the crystal's structure and ground state.", "The crystal lies 9 meV per atom above another structure of this formula, a measured one (COD 9009746) in space group P2_1/c."]}, "run_times": {"this_property": ["r²SCAN DFPT Γ-point phonons, permittivity and Born charges with their ground state (22 atoms, 30 k-points, further k-points of its own for the field's response): 40 s on 16 vCPUs (AMD EPYC).", "r²SCAN single point with band energies, 2 runs (22 atoms, 30 k-points): 13 s (bands at 105 k-points) and 24 s (bands at 189 k-points) on 16 vCPUs (AMD EPYC).", "r²SCAN single point with band energies, 3 runs (22 atoms, 30 k-points, bands at 5 k-points): 9 to 11 s each on 4 vCPUs (AMD EPYC), summing to 31 s.", "Together these used 23 vCPU-minutes."]}}